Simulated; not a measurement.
{"film": "amorphous In–Ga–Zn oxide (In:Ga:Zn = 3:2:1)", "defect": "an oxygen vacancy", "method": "Plane-wave PAW DFT in VASP 6.6.1, with the potentials In_d, Ga_d_GW, Zn, O and H, at 450 eV, in a periodic amorphous cell of about 72 metal atoms, made self-consistent at the one k-point (¼, ¼, ¼). Each run begins with a rough one in PBEsol, which in a charged cell gives a BRMIX warning, as it starts from neutral atoms. Every run is a single point at a structure that r²SCAN relaxed in our DFT code, in a cell that a learned potential had quenched. A defect's structure is a minimum from a search about one site. It needn't be the lowest there, nor its charge the stable one. The cell has one defect for about 100 O, and a uniform background cancels any charge. Its O are matched to the perfect film's by the least movement, which also names any vacant site, and a distance from the defect is from the nearest of that site and its H. r²SCAN and LAK are meta-GGAs, and HSE06 is a screened hybrid. A quadrupole coupling, as NMR sees it, is C_Q = eQV_zz/h, where V_zz is the largest principal value in size of the electric field gradient at the nucleus, with the atoms at rest and no spin. η is that tensor's asymmetry, from 0 to 1, and near 1 the sign of C_Q means little. Q is 2.85783 for ²H, −25.58 for ¹⁷O, 772 for ¹¹⁵In, 107 for ⁷¹Ga and 122 for ⁶⁷Zn, in mb (Pyykkö, Mol. Phys. 116, 1328, 2018), the last good to 8%. The cores are frozen, so their polarisation is left out. The atoms described are any H, any hydroxyl's O, the nearest metal to any H on metal and, where electrons are trapped, the nearby metal or pair of metals whose spheres gain most s electrons in r²SCAN. Beside an H, those must also match the metals that hold the electrons in our DFT code. If that leaves no O or no metal, the most changed one is added, which is that within 4 Å whose 1s level the defect moves most, up or down. In, Ga and Zn count as bonded to O within 2.65, 2.35 and 2.5 Å, and to H within 2.45, 2.2 and 2.25, and H to O within 1.3.", "film's_making": "The film is modelled by 8 cubic, periodic and stoichiometric cells of 174 atoms, with no surface and no hydrogen of their own. A learned potential cooled each from a melt, at 10 K/ps from 1,900 to 700 K, at no pressure. r²SCAN relaxed the cells to zero pressure, though a cube keeps a shear stress of about 1 GPa, and aged them: it put a vacancy (neutral, and +2) or a proton at each O, or a hydride beside each metal atom, relaxed, undid that and relaxed again, and kept any form that was over 0.04 eV lower with no O–O or metal–metal bond. A wider search can still find lower ones. A sputtered or ALD film isn't made so, and its structure may differ.", "known_errors": "Against PySCF's r²SCAN with all electrons in 11 small molecules, the gradients at In, Ga and Zn were on average 10 to 12% too small with the usual potentials, and 2 to 4% with semicore ones, which free the next s and p shells. With either they were about 4% too small at O, and 3% too large at H. In four cells of amorphous InGaZnO₄, semicore potentials raised In's by 10%, Ga's by 9% and Zn's by 4%. No value here is corrected for that. In five defects' cells with the usual potentials, a cutoff of 600 eV or four k-points moved an element's in r²SCAN by under 1% on average. No larger cell was tried, and no second code has repeated a film.", "lab_check": "Against seven measured couplings of Zn, Ga and O in crystalline oxides and hydroxides, r²SCAN's median miss was 20%, which misses our bar of 15%, LAK's 20% and HSE06's 18%. r²SCAN's were 20 to 26% too small at three Ga, 43% at the one Zn, and up to 17% too large at three O. With semicore potentials, which we tried afterwards, its median miss was 18%. We found none at In or H, or in a film.", "series": "Quadrupole couplings: oxygen vacancies in amorphous In–Ga–Zn oxide (In:Ga:Zn = 3:2:1)", "cell": {"name": "cell 1, site 159", "atoms_with_no_defect": "In36 Ga24 Zn12 O102", "side_Å": 13.07, "film's_density_g/cm³": 6.15}, "charge": "0", "metals_about_the_vacant_site_in_the_perfect_film": "In2Ga2", "atoms_within_4_Å_of_the_defect_or_described_below,_by_their_numbers_in_this_cell,_xyz_in_Å": "the vacant site: 0.00 0.00 0.00; In 33: -1.30 1.55 -0.44; In 15: -0.48 -0.80 -1.86; Ga 45: 1.75 1.14 0.40; O 143: 1.61 -0.15 1.69; Ga 41: 0.92 -1.80 1.29; O 86: 0.54 2.49 0.52; O 93: 0.25 -2.64 -0.22; O 92: 2.31 0.60 -1.29; O 91: -0.70 -1.80 2.16; O 74: -2.74 -1.66 -0.56; O 88: -1.26 1.02 -2.98; In 29: -1.74 -2.93 0.68; O 116: -2.10 2.77 1.23; O 152: 0.93 -1.33 -3.39; O 114: -3.44 1.37 -0.89; Zn 62: -1.62 -0.71 3.42; In 13: -3.84 -0.21 0.44; O 99: -1.18 3.46 -1.37; O 111: 3.36 1.83 0.92", "about_this_form": ["In r²SCAN this form's highest filled level lies 0.3 to 0.7 eV under the conduction edge. "], "nuclei": [{"nucleus": "¹⁷O of atom 88", "is": "the most changed O within 4 Å", "neighbours_(and_how_many_O_each_metal_has)": "In at 2.16 Å (5 O), In at 2.17 Å (6 O), In at 2.28 Å (4 O), In at 2.59 Å (5 O)", "from_the_defect_Å": 3.4, "in_the_perfect_film": "In at 2.23 Å (5 O), In at 2.24 Å (6 O), In at 2.28 Å (6 O), In at 2.33 Å (5 O)", "moved_from_there_Å": 0.52, "in_the_perfect_film_in_r²SCAN": {"C_Q_MHz": -1.82, "η": 0.67}, "C_Q_MHz": {"r²SCAN": 3.84, "LAK": 3.55, "HSE06": 4.05}, "η": {"r²SCAN": 0.32, "LAK": 0.32, "HSE06": 0.33}}, {"nucleus": "¹¹⁵In of atom 33", "is": "a metal with a share of the trapped electrons", "neighbours": "O at 2.13, 2.20, 2.22, 2.28 and 2.59 Å; nearest metal In at 2.87 Å", "from_the_defect_Å": 2.07, "in_the_perfect_film": "O at 2.13, 2.16, 2.17, 2.19, 2.24 and 2.25 Å; nearest metal Ga at 3.09 Å", "moved_from_there_Å": 0.16, "s_electrons_gained_in_r²SCAN": 0.11, "in_the_perfect_film_in_r²SCAN": {"C_Q_MHz": 90, "η": 0.4}, "C_Q_MHz": {"r²SCAN": -230, "LAK": -249, "HSE06": -249}, "η": {"r²SCAN": 0.73, "LAK": 0.67, "HSE06": 0.71}}, {"nucleus": "¹¹⁵In of atom 15", "is": "a metal with a share of the trapped electrons", "neighbours": "O at 2.11, 2.14, 2.28 and 2.57 Å; nearest metal In at 2.87 Å", "from_the_defect_Å": 2.08, "in_the_perfect_film": "O at 2.08, 2.12, 2.12, 2.23 and 2.32 Å; nearest metal Ga at 3.01 Å", "moved_from_there_Å": 0.28, "s_electrons_gained_in_r²SCAN": 0.11, "in_the_perfect_film_in_r²SCAN": {"C_Q_MHz": -291, "η": 0.27}, "C_Q_MHz": {"r²SCAN": -349, "LAK": -360, "HSE06": -372}, "η": {"r²SCAN": 0.16, "LAK": 0.16, "HSE06": 0.16}}], "other_atoms_within_4_Å": {"columns": "the atom (and its neighbours), its distance from the defect in Å, C_Q in MHz in the perfect film in r²SCAN, the same here in r²SCAN, LAK and HSE06, and η here in r²SCAN", "rows": ["Ga 45 (4 O, was 5 O) 2.13 -10.4 10.2 10.4 10.6 0.50", "O 143 (Ga2Zn, was InGa2Zn) 2.34 2.88 3.81 3.55 3.96 0.39", "Ga 41 (4 O, was 5 O) 2.41 20.4 27.8 27.8 28.6 0.35", "O 86 (In3Ga) 2.60 -2.69 -3.55 -3.38 -3.68 0.34", "O 93 (In3Ga) 2.66 -1.73 2.32 2.20 -2.33 0.92", "O 92 (Ga3) 2.71 5.40 5.05 4.81 5.19 0.16", "O 91 (InGaZn) 2.90 4.28 4.54 4.23 4.74 0.69", "O 74 (In2Zn) 3.25 3.18 4.16 3.90 4.46 0.40", "In 29 (5 O) 3.48 106 -96 -95 -100 0.22", "O 116 (In4) 3.69 3.07 2.68 2.59 2.76 0.59", "O 152 (In2GaZn) 3.76 1.84 2.10 1.99 2.22 0.60", "O 114 (In3Zn) 3.81 3.65 3.81 3.54 3.97 0.61", "Zn 62 (4 O) 3.85 19.3 20.4 20.9 21.0 0.59", "In 13 (5 O) 3.87 285 282 279 296 0.06", "O 99 (In4) 3.91 -2.10 1.98 1.88 2.05 0.61", "O 111 (InGa2) 3.94 3.39 2.92 2.70 3.08 0.43"]}, "run_times": ["r²SCAN ground state, with core levels and field gradients, in VASP, 2 runs (173 to 174 atoms): 678 to 734 s each on 16 vCPUs (AMD EPYC, Intel Xeon).", "LAK ground state, with core levels and field gradients, in VASP (173 atoms): 845 s on 16 vCPUs (AMD EPYC).", "HSE06 ground state, with core levels and field gradients, in VASP (173 atoms): 3,229 s on 16 vCPUs (Intel Xeon)."]}